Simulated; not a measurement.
{"formula": "Y5In2Ga", "space_group": "Pbam", "property": "plasma frequency and Fermi velocity", "method": {"name": "r²SCAN", "program": "The DFT code and BoltzTraP2 26.3.1", "known_error": "In our tests on 28 metals, its plasma frequencies missed the measured ones by 13% in the median and were mostly too high, most of all in the magnets Fe and FeSn, at 1.7 and 2.6 times the measured."}, "notes": ["BoltzTraP2 interpolated the bands from 231 irreducible k-points. The sums over the Fermi surface are at 300 K, without spin–orbit coupling. The plasma frequency is Drude's, unscreened. All electrons are taken to have one mean free path λ, which isn't calculated. Correlations that make electrons heavier are left out."], "values": {"plasma_frequency_eV": 1.75, "rms_fermi_velocity_1e5_m_per_s": 2.2, "resistivity_times_mean_free_path_1e-16_ohm_m2": 37.4, "lowest_plasma_frequency_eV": 1.51, "highest_plasma_frequency_eV": 1.93, "resistivity_times_mean_free_path_along_best_axis_1e-16_ohm_m2": 32.9, "resistivity_times_mean_free_path_along_worst_axis_1e-16_ohm_m2": 46.7}, "structure": {"cell": {"a": 6.883, "b": 12.847, "c": 4.997}, "sites": [["Y", "2a", 0, 0, 0], ["Y", "4g", 0.1344, 0.2797, 0], ["Y", "4h", 0.1676, 0.5923, 0.5], ["In", "4h", 0.1115, 0.8434, 0.5], ["Ga", "2c", 0, 0.5, 0]], "relaxed_in": "r²SCAN", "starting_structure": "a calculated one from the Alexandria database"}, "ground_state": {"method": "r²SCAN", "program": "dft", "energy_above_hull_meV_per_atom": 41, "magnetic_order": "none"}, "notes_on_the_results": {"notes": ["The plasma frequency is 1.93 eV along c, 1.80 along a and 1.51 along b, with a root mean square of 1.75. On their own k-mesh, these sums have 0.68 states per eV and atom at the Fermi level.", "The resistivity times λ is 32.9 × 10⁻¹⁶ Ω m² along c, 35.3 along a and 46.7 along b, with a harmonic mean of 37.4."]}, "run_times": {"this_property": ["r²SCAN single point with band energies, 5 runs (16 atoms, 96 k-points): from 15 s (bands at 42 k-points) to 41 s (bands at 320 k-points) on 16 vCPUs (AMD EPYC), summing to 2.4 min.", "BoltzTraP2, band interpolation and Boltzmann transport, 3 runs (16 atoms, 10 bands): from 3 s (42 irreducible k-points) to 3 s (231 irreducible k-points) on 4 vCPUs (AMD EPYC), summing to 9 s.", "Together these used 38 vCPU-minutes."]}}